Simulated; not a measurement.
{"formula": "VN2F4", "space_group": "P2/m", "property": "phonon spectrum", "method": {"name": "harmonic phonons by finite displacements in r²SCAN+U+rVV10", "program": "Our DFT code for the forces and phonopy 4.13 for the interpolation, with our own scripts for the force constants and sums", "known_error": "In our tests of r²SCAN, 11 of 136 crystals with a measured structure had an imaginary mode, and in 7 crystals whose lowest mode was at 20i to 73i cm⁻¹, VASP's lay within 9 cm⁻¹ of it."}, "notes": ["The force constants are from frozen waves at 12 distinct wavevectors, on a superlattice that is at least 9 Å across.", "Its magnetic state has less symmetry than its space group, as has any distortion that comes with it, which can split modes, and where it makes two kinds of one named point, the softer is listed.", "The LO–TO splitting is from Born charges and ε∞ found by perturbation theory in our DFT code with PBEsol+U, on the crystal as relaxed in PBEsol+U, with a U of 2.4 eV on V, so the longitudinal modes and the highest frequency are less sure than the rest.", "The zone's boundary is listed only where a wave doubles the cell.", "The dispersion's lines are in the reciprocal axes of the conventional cell, and run from Γ up to the wave that doubles the primitive cell. A point with * is interpolated, which is least sure for the lowest branches, and can make a real mode imaginary. At ζ = 0 the longitudinal modes have their shift for that direction. On a superlattice under 10 Å across, a low mode with * can be off by half or more, as one was in our test of HfVGe. The moments make some equivalent directions unlike. Each line is only one of those, and its indices don't say which.", "A negative frequency is an imaginary one.", "Wavevectors q are in the reciprocal axes of the conventional cell.", "The remaining notes are on the crystal's structure and ground state.", "In our tests on five chlorides and bromides, the gap in r²SCAN with a U was up to 1.5 eV too narrow. We have tested no fluoride, whose gap may be several eV too narrow.", "r²SCAN+U+rVV10 can choose the wrong magnetic order, or give one to a crystal that really has none.", "A U can give moments to a compound with one d electron that really has none, as it does the metal SrVO₃, and VO₂, whose ions really pair."], "caution": "Some of these results are doubtful; see the notes after them.", "values": {"has_imaginary_modes": true, "most_imaginary_frequency_cm-1": -44, "most_imaginary_at": "q = (0, 1/2, 1/2)", "highest_frequency_cm-1": 2414, "optical_frequencies_at_gamma_cm-1": [29, 44, 68, 72, 96, 98, 99, 158, 210, 310, 314, 370, 395, 487, 548, 683, 791, 2414], "frequencies_at_zone_boundary_cm-1": {"q = (0, 1/2, 1/2)": [-44, -40, 52, 74, 115, 136, 155, 170, 186, 201, 212, 234, 322, 353, 395, 397, 473, 562, 676, 752, 2411], "q = (0, 1/2, 0)": [-42, -41, 54, 73, 116, 137, 156, 170, 185, 198, 214, 234, 321, 353, 395, 397, 473, 564, 676, 752, 2412], "q = (0, 0, 1/2)": [13, 15, 27, 41, 43, 69, 76, 76, 95, 106, 163, 210, 310, 316, 370, 395, 487, 557, 683, 823, 2414], "q = (1/2, 0, 1/2)": [23, 37, 43, 65, 66, 74, 84, 93, 96, 98, 194, 212, 295, 314, 367, 396, 494, 556, 691, 825, 2414], "q = (1/2, 0, 0)": [35, 39, 42, 54, 66, 74, 80, 88, 98, 103, 194, 212, 295, 315, 367, 396, 494, 554, 690, 837, 2414], "q = (1/2, 1/2, 1/2)": [50, 63, 63, 76, 101, 147, 158, 176, 177, 177, 202, 233, 329, 360, 394, 395, 454, 556, 678, 773, 2411], "q = (1/2, 1/2, 0)": [51, 64, 72, 76, 94, 146, 158, 174, 177, 181, 201, 233, 329, 359, 394, 395, 454, 556, 678, 773, 2411]}, "dispersion_cm-1": {"(ζ, 0, 0)": {"ζ = 0": [0, 0, 0, 29, 44, 68, 72, 96, 99, 99, 168, 210, 310, 317, 370, 395, 487, 562, 683, 845, 2414], "ζ = 1/8*": [5, 15, 18, 40, 43, 70, 73, 96, 97, 101, 172, 210, 308, 317, 369, 395, 488, 561, 685, 843, 2414], "ζ = 1/4*": [17, 27, 35, 41, 56, 72, 76, 94, 97, 102, 181, 211, 303, 316, 368, 396, 490, 559, 688, 840, 2414], "ζ = 3/8*": [33, 34, 40, 50, 64, 74, 79, 90, 98, 103, 190, 211, 297, 315, 367, 396, 492, 556, 689, 838, 2414], "ζ = 1/2": [35, 39, 42, 54, 66, 74, 80, 88, 98, 103, 194, 212, 295, 315, 367, 396, 494, 554, 690, 837, 2414]}, "(0, ζ, 0)": {"ζ = 0": [0, 0, 0, 29, 48, 68, 72, 98, 99, 158, 210, 216, 310, 314, 395, 487, 548, 579, 683, 791, 2414], "ζ = 1/8*": [-3, 21, 33, 69, 84, 85, 95, 102, 111, 153, 206, 231, 304, 314, 392, 488, 528, 576, 683, 785, 2414], "ζ = 1/4": [-27, 45, 61, 63, 92, 110, 137, 141, 148, 161, 195, 286, 287, 317, 378, 478, 488, 568, 681, 771, 2413], "ζ = 3/8*": [-38, 35, 57, 80, 94, 130, 152, 175, 175, 183, 189, 260, 320, 358, 364, 421, 481, 563, 678, 757, 2412], "ζ = 1/2": [-42, -41, 54, 73, 116, 137, 156, 170, 185, 198, 214, 234, 321, 353, 395, 397, 473, 564, 676, 752, 2412]}, "(0, 0, ζ)": {"ζ = 0": [0, 0, 0, 29, 44, 68, 72, 96, 98, 99, 162, 210, 310, 316, 370, 395, 487, 557, 683, 817, 2414], "ζ = 1/8*": [4, 6, 14, 29, 44, 69, 71, 93, 96, 103, 162, 210, 310, 316, 370, 395, 487, 557, 683, 818, 2414], "ζ = 1/4*": [9, 10, 27, 28, 44, 70, 71, 87, 96, 105, 162, 210, 310, 316, 370, 395, 487, 557, 683, 820, 2414], "ζ = 3/8*": [12, 14, 28, 37, 44, 70, 73, 80, 95, 106, 163, 210, 310, 316, 370, 395, 487, 557, 683, 822, 2414], "ζ = 1/2": [13, 15, 27, 41, 43, 69, 76, 76, 95, 106, 163, 210, 310, 316, 370, 395, 487, 557, 683, 823, 2414]}}, "density_of_states": {"bin_width_cm-1": 200, "percent_of_modes": [49, 22, 13, 8, 2, 0, 0, 0, 0, 0, 0, 0, 5], "percent_imaginary": 1.7}, "mean_frequency_cm-1": null, "zero_point_energy_meV_per_atom": null, "vibrational_entropy_J_per_K_mol_atoms": null, "isochoric_heat_capacity_J_per_K_mol_atoms": null}, "structure": {"cell": {"a": 4.605, "b": 3.039, "c": 7.483, "beta": 96.82}, "sites": [["V", "1a", 0, 0, 0], ["N", "2n", 0.3805, 0.5, 0.492], ["F", "2m", 0.3252, 0, 0.1423], ["F", "2n", 0.135, 0.5, 0.8704]], "relaxed_in": "r²SCAN+U+rVV10 (U = 1 eV on V)", "starting_structure": "a calculated one from the Alexandria database"}, "ground_state": {"method": "r²SCAN+U+rVV10", "program": "our DFT code", "energy_above_hull_meV_per_atom": 39, "magnetic_order": "ferromagnetic", "kind_of_order_is_decided_in_this_method": false}, "notes_on_the_results": {"notes": ["There are imaginary modes at 4 of the 12 wavevectors that were calculated. The lowest calculated mode is 44i cm⁻¹ at q = (0, 1/2, 1/2). It has 100% of its kinetic energy on N, and moves the atoms mostly along a. N moves furthest. So the crystal would distort at 0 K, unless zero-point motion prevents it. Heat can make such a structure stable, which harmonic phonons can't show.", "The optical frequencies at Γ are without the shift of the longitudinal modes, which takes none above the highest.", "The sums over the modes don't count as values, since they need every mode to be real. With every imaginary mode, which is 1.7% of all, taken as a real one of the same size, the sums over the zone give a mean frequency of 370 cm⁻¹, a zero-point energy of 68.9 meV per atom, and at 298 K an entropy of 29.0 and a heat capacity of 19.8 J/(K·mol of atoms). The lowest gap in the spectrum runs from 580 to 676 cm⁻¹.", "The forces are those of its calculated ferromagnetic order at 0 K.", "The remaining notes are on the crystal's structure and ground state.", "The crystal's relaxation began in space group P-1 with 7 atoms in the primitive cell, and ended within 0.03 Å of the higher symmetry of space group P2/m.", "The magnetic order is undecided, since the lowest states are too close to rank with confidence."]}, "run_times": {"this_property": ["Our DFT code, r²SCAN+U+rVV10 single point, 153 runs (spin-polarised): from 10 s (7 atoms, 256 k-points) to 54 s (28 atoms, 64 k-points) on 16 vCPUs, summing to 62 min.", "Our DFT code, PBEsol+U single point, 4 runs (7 atoms, spin-polarised): from 5 s (36 k-points, light settings) to 10 s (96 k-points) on 4 vCPUs (AMD EPYC), summing to 29 s.", "Our DFT code, PBEsol+U search for the lowest filling of the orbitals, 2 runs (7 atoms, 24 k-points, spin-polarised, light settings): 4 to 7 s each on 4 vCPUs (AMD EPYC).", "Our DFT code, PBEsol+U relaxation, 2 runs (7 atoms, spin-polarised): 11 s (288 k-points, 2 steps) and 31 s (96 k-points, 20 steps) on 16 vCPUs (AMD EPYC).", "Our DFT code, PBEsol+U relaxation (7 atoms, 64 k-points, spin-polarised, 2 steps): 12 s on 4 vCPUs (AMD EPYC).", "Our DFT code, PBEsol+U single point with band energies, 3 runs (7 atoms, 288 k-points, spin-polarised): from 8 s (bands at 60 k-points) to 10 s (bands at 54 k-points) on 16 vCPUs (AMD EPYC), summing to 28 s.", "Our DFT code, PBEsol+U DFPT permittivity and Born charges with their ground state (7 atoms, 120 k-points, further k-points of its own for the field's response, spin-polarised): 21 s on 16 vCPUs (AMD EPYC).", "phonopy, phonon spectrum and thermal properties from given force constants (7 atoms): 3 s on 4 vCPUs (AMD EPYC).", "phonopy, phonon density of states from given force constants (7 atoms): 2 s on 4 vCPUs (AMD EPYC).", "phonopy, phonon dispersion from given force constants (7 atoms): 1 s on 4 vCPUs (AMD EPYC).", "Together these used 17 vCPU-hours."]}}